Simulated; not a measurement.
{"capacitor": "A film of polar (Pca2₁) Hf₀.₅Zr₀.₅O₂ (001), 6 cation planes thick, at the polar bulk's lattice, between O-ended IrO₂(100) electrodes", "model": "It's a periodic stack at 0 K, which starts as one domain with abrupt, coherent interfaces, though the search may move their outermost anions. One slab of the electrode joins the film's top to the next image's bottom, which shorts the capacitor. The cell's area is 79.2 Å², each plane has 6 of the film's cations, and the electrodes are strained onto it. The alloy is one ordered arrangement, with the same composition in every layer, so its gap can differ from a random alloy's. Unless a change is named, the film starts stoichiometric, with each face ending in half of a plane of O, one for each outermost cation. Polarisation is counted from the cubic fluorite's, with every O kept between its two planes of cations.", "method": "Plane-wave PAW DFT in VASP 6.6.1 at 520 eV, with 2 irreducible k-points, Gaussian smearing of 0.15 eV and no spin. For each face the learned potential PET-MAD proposed structures, from a basin-hopping search of the registry and the outermost atoms' places, at one orientation of the electrode. Where it found several low ones, they were ranked by three DFT steps each, in a film of 6 cation planes whose middle was held as in the bulk. The whole stack's atoms and its third cell vector were then relaxed in r²SCAN+rVV10, with PET-MAD proposing the steps. Every other method is a single point on that structure. A barrier is the distance from the Fermi level to the film's band edge, extrapolated to its outermost cations along the straight line of the electrostatic potential at its middle's atoms, whose slope is the field. In a polar (001) fluorite that line is fitted with a tail from each face, which falls to 31% a plane, so its field is the one that the middle would have without the faces' distortions. r²SCAN+rVV10's edges are those of a crystal that repeats the film's middle, on a Γ-centred mesh and without spin–orbit coupling. Each other method's edges are those, moved by its difference from r²SCAN+rVV10 in the bulk. r²SCAN+rVV10, PBEsol, LDA and RPBE, whose gaps are too small, are each self-consistent in the whole stack. The values with HSE06's edges keep r²SCAN+rVV10's potential and Fermi level in the stack. The polarisation is the Berry phase of the crystal that repeats the middle, and the displacement field adds the electrons' response to the film's field, by PBEsol's optical permittivity. A layer's offset is null where it lacks a fifth or more of the bulk's anions. A contact is a pair within 1.2 times the sum of its covalent radii, and isn't a bond where anions lie between two metals.", "known_errors": "These ideal interfaces miss our marks against measured ones, which are rough, oxidised and full of defects. Our 52 barriers with HSE06's edges are a mean of 0.6 eV (28%) off, counting three that we couldn't calculate as wholly wrong, and their changes between electrodes 0.47 eV (94%), with 71% of signs right. In GaN the Fermi level always came out too near the valence band, by up to 1.2 eV. In our own tests, HSE06 in the whole stack differed from its edges alone by a mean of 0.15 eV, and by up to 0.7 (25%). An electrode twice as thick moved two stacks' barriers by up to 0.07 eV (3%), and Quantum ESPRESSO matched VASP's PBEsol barriers to a mean of 0.01 eV (under 1%). The barriers' changes on switching also miss our mark. Eight are a mean of 0.7 eV (130%) from measured ones, which is worse than guessing no change. SrRuO₃'s screening length on BaTiO₃ is 2.1 and 3.4 times two measured ones. An electrode twice as thick moved two stacks' changes by 0.05 eV (14 and 10%). Faces of nearly the same energy can have very different barriers, and the search can miss a lower one. Between HfO₂, Hf₀.₅Zr₀.₅O₂ and ZrO₂ on one electrode, beyond the usual shift between those films, 30% of the barriers differed by over 0.25 eV (14% of their mean), and the worst by 2.5 eV, which can reverse the change on switching. So such a difference may come from the face that was found, and not from the film or electrode.", "numerical_checks": "The relaxation took 17 DFT points, and left a largest force of 0.026 eV/Å. A single point with spin ended with moments of up to 0.50 µB, on Ir, and an energy 0.110 eV a cell lower.", "doubts": ["Some of these results are doubtful; see the notes after them."], "the_film's_bulk": {"lattice": "stress-free", "atoms_in_its_cell": 12, "that_cell's_r²SCAN+rVV10_edges_A": [5.245, 5.035, 5.057], "angles_deg": [90.0, 90.0, 90.0], "gaps_eV": {"r²SCAN+rVV10": 4.59, "PBEsol": 4.03, "LDA": 3.97, "RPBE": 4.14, "TASK": 5.33, "HSE06": 5.75}, "the_polar_phase's_r²SCAN+rVV10_polarisation_across_the_film_uC_per_cm2": 54.7, "its_PBEsol_optical_permittivity": 5.22}, "the_electrodes": {"crystal": "rutile IrO₂", "face": "O-ended IrO₂(100)", "r²SCAN+rVV10_bulk_a_b_c_A": [4.493, 4.493, 3.176], "principal_strains_to_fit_the_film_percent": [-2.9, -4.7], "atomic_planes": 15, "atoms_in_its_first_plane": {"O": 6}}, "polarised_upwards": {"outcome": "Its middle distorted out of its phase, and lies 0.24 Å (rms) from the nearest, the tetragonal one.", "between_the_outermost_cation_planes_A": 12.65, "r²SCAN+rVV10_in_the_middle": {"upward_polarisation_of_its_structure_at_no_field_uC_per_cm2": 10.0, "strain_across_the_film_percent": 1.1}, "r²SCAN+rVV10_cation_planes_from_the_bottom": {"height_A": [0.0, 2.42, 5.1, 7.58, 10.2, 12.65], "cations'_offset_above_their_layer's_anions_A": [null, -0.02, 0.11, 0.04, 0.11, null], "that_offset_in_the_bulk_A": [0.29, 0.29, 0.29, 0.29, 0.29, 0.29], "states_at_the_Fermi_level_per_eV_and_cation": [0.052, 0.003, 0.00028, 0.00021, 0.0029, 0.048], "nearest_phase_of_each_pair_of_neighbouring_layers": ["distorted", "distorted", "distorted", "distorted", "distorted"], "cations'_mean_Bader_charge_e": [2.65, 2.67, 2.67, 2.67, 2.66, 2.64]}, "r²SCAN+rVV10_interfaces": {"bottom": {"outermost_cations_to_the_electrode's_first_plane_A": 1.65, "that_plane's_buckling_A": 0.35, "outermost_non-metals'_heights_beyond_those_cations_A": {"O": [1.0, 1.05, 1.09, 1.17, 1.21, 1.44]}, "contacts_from_the_film_to_the_electrode": [{"pair": "O–Ir", "per_nm2": 7.6, "shortest_and_mean_A": [1.89, 1.97]}, {"pair": "Hf–O", "per_nm2": 6.3, "shortest_and_mean_A": [2.12, 2.32]}, {"pair": "Zr–O", "per_nm2": 5.0, "shortest_and_mean_A": [2.12, 2.3]}, {"pair": "Zr–Ir", "per_nm2": 7.6, "shortest_and_mean_A": [2.84, 3.36]}, {"pair": "Hf–Ir", "per_nm2": 6.3, "shortest_and_mean_A": [3.02, 3.19]}], "the_film_is_reconstructed_here": "Its atoms under the outermost cations lie up to 1.2 Å from the bulk's sites.", "Bader_charge_of_the_electrode's_nearer_half_e_per_nm2": -1.19, "outermost_non-metals'_mean_Bader_charges_e": {"O": -1.1}, "search": "PET-MAD relaxed 192 structures, and DFT tried 4. In J/m² over the chosen one they had 0.00, 0.00, 0.02, 0.09 in r²SCAN+rVV10, roughly, and 0.00, 0.00, 0.01, 0.06 on PET-MAD."}, "top": {"outermost_cations_to_the_electrode's_first_plane_A": 1.62, "that_plane's_buckling_A": 0.51, "outermost_non-metals'_heights_beyond_those_cations_A": {"O": [0.89, 0.9, 0.94, 0.97, 1.12, 1.29]}, "contacts_from_the_film_to_the_electrode": [{"pair": "O–Ir", "per_nm2": 7.6, "shortest_and_mean_A": [1.89, 2.0]}, {"pair": "Hf–O", "per_nm2": 5.0, "shortest_and_mean_A": [2.05, 2.16]}, {"pair": "Zr–O", "per_nm2": 6.3, "shortest_and_mean_A": [2.1, 2.32]}, {"pair": "Hf–Ir", "per_nm2": 6.3, "shortest_and_mean_A": [2.71, 3.26]}, {"pair": "Zr–Ir", "per_nm2": 7.6, "shortest_and_mean_A": [2.99, 3.29]}], "the_film_is_reconstructed_here": "Its atoms under the outermost cations lie up to 0.9 Å from the bulk's sites.", "Bader_charge_of_the_electrode's_nearer_half_e_per_nm2": -1.64, "outermost_non-metals'_mean_Bader_charges_e": {"O": -1.13}, "search": "PET-MAD relaxed 192 structures, and DFT tried 4. In J/m² over the chosen one they had 0.00, 0.01, 0.07, 0.22 in r²SCAN+rVV10, roughly, and 0.00, 0.00, 0.04, 0.33 on PET-MAD."}}, "r²SCAN+rVV10_structure": {"formula": "O132Hf18Zr18Ir30", "cell_A": [[5.245, 0.0, 0.0], [0.005, 15.105, 0.0], [1.115, 3.623, 27.421]], "only_these_atoms_are_printed": "those from 0.7 Å inside the outermost cations' planes to 3.7 Å outside", "atoms_x_y_z_A": "O 2.89 10.00 -3.67; O 1.16 12.50 -3.64; O 4.56 7.50 -3.62; O 1.03 4.95 -3.57; O 2.83 2.43 -3.50; O 4.69 15.03 -3.48; Ir 1.35 10.76 -2.76; Ir 2.98 8.27 -2.76; Ir 4.72 5.77 -2.70; Ir 1.22 3.22 -2.64; Ir 4.92 13.25 -2.62; Ir 3.09 0.70 -2.60; O 3.09 6.52 -1.78; O 4.83 4.01 -1.74; O 5.08 11.43 -1.71; O 1.39 9.06 -1.69; O 1.53 1.48 -1.56; O 2.49 11.48 -1.44; O 3.52 14.15 -1.43; O 0.43 6.49 -1.21; O 3.97 8.97 -1.17; O 0.85 13.81 -1.09; O 4.09 1.48 -1.05; O 2.03 4.04 -1.00; Hf 0.10 10.00 -0.12; Zr 2.58 12.82 -0.06; Zr 2.95 7.63 0.01; Hf 5.14 0.09 0.02; Hf 0.38 4.86 0.03; Zr 2.63 2.44 0.13; Hf 4.67 2.52 12.46; Zr 1.76 0.12 12.56; Zr 2.13 4.86 12.61; Hf 4.73 7.23 12.62; Zr 2.00 10.13 12.73; Hf 4.87 12.71 12.91; O 3.35 11.34 13.54; O 5.21 0.91 13.55; O 1.16 6.32 13.59; O 3.18 3.45 13.62; O 1.34 13.58 13.76; O 4.72 8.64 13.94; O 3.74 5.97 14.01; O 0.46 3.50 14.12; O 0.55 11.12 14.28; O 2.15 8.72 14.32; O 2.34 0.97 14.39; O 4.02 13.65 14.52; Ir 2.29 6.87 15.18; Ir 4.11 4.29 15.18; Ir 0.68 1.76 15.24; Ir 0.56 9.35 15.32; Ir 2.36 14.31 15.35; Ir 4.12 11.83 15.36; O 2.49 5.07 16.03; O 4.32 2.55 16.08; O 0.76 7.60 16.17; O 0.78 0.02 16.17; O 4.22 10.06 16.21; O 2.51 12.55 16.22"}}, "notes_on_the_results": {"doubts": ["The film is too thin to have a bulk-like middle, so no barrier or field is given, and its polarisation is rough.", "In this stack, the film didn't keep its starting state throughout. Its middle distorted out of its phase, and lies 0.24 Å (rms) from the nearest, the tetragonal one."]}, "run_times": ["r²SCAN+rVV10 relaxation of the film's bulk crystal in VASP (12 atoms): 974 s on 32 vCPUs (AMD EPYC).", "r²SCAN+rVV10, PBEsol, LDA, RPBE, TASK band edges of the film's bulk crystal in VASP (12 atoms): 110 s on 32 vCPUs (AMD EPYC).", "HSE06 band edges of the film's bulk crystal in VASP (12 atoms): 2,856 s on 32 vCPUs (AMD EPYC).", "r²SCAN+rVV10 Berry phases and PBEsol optical permittivity of the film's bulk crystal in VASP (12 atoms): 1,084 s on 32 vCPUs (AMD EPYC).", "r²SCAN+rVV10 relaxation of an electrode's bulk crystal in VASP (6 atoms): 997 s on 16 vCPUs (AMD EPYC).", "search for an interface's structure with the learned potential PET-MAD, 2 runs (162 atoms): 953 to 1,200 s each on 32 vCPUs (AMD EPYC).", "first relaxation of a capacitor with the learned potential PET-MAD, 7 runs (198 atoms): 18 to 46 s each on 8 vCPUs (AMD EPYC).", "r²SCAN+rVV10 relaxation of a capacitor in VASP, with steps from PET-MAD, 9 runs (198 atoms): 1,785 to 4,950 s each on 32 vCPUs (AMD EPYC, Intel Xeon).", "r²SCAN+rVV10 single point of a capacitor in VASP, with Bader charges by critic2 (198 atoms): 1,317 s on 32 vCPUs (AMD EPYC).", "PBEsol, LDA, RPBE single points of a capacitor in VASP (198 atoms): 1,393 s on 32 vCPUs (AMD EPYC).", "PBEsol single point of a capacitor in VASP (198 atoms): 902 s on 32 vCPUs (Intel Xeon).", "r²SCAN+rVV10 single point of a capacitor with spin in VASP (198 atoms): 3,107 s on 32 vCPUs (AMD EPYC).", "TASK single point of a capacitor in VASP (198 atoms): 1,252 s on 32 vCPUs (AMD EPYC).", "r²SCAN+rVV10 band edges and Berry phase of a crystal that repeats the film's middle in VASP (12 atoms): 97 s on 32 vCPUs (AMD EPYC)."]}